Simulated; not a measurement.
{"formula": "LaBr2F", "space_group": "R3m", "property": "electric field gradients and quadrupole couplings", "method": {"name": "r²SCAN+rVV10", "program": "dft", "known_error": "In our tests on 74 crystals, 83 quadrupole couplings of various elements lay typically 10% from the measured ones, and within 25% four times in five, though small ones can be far off."}, "notes": ["The gradients are for atoms at rest. Vzz is the tensor's principal value of largest size. A coupling is the size of eQVzz/h, for the isotope's tabulated quadrupole moment Q (Stone, IAEA, INDC(NDS)-0833, 2021). A site's number counts its element's sites in the structure's order.", "The remaining notes are on the crystal's structure and ground state.", "The gap of a halide in r²SCAN+rVV10 is typically 25 to 35% too narrow, by our tests."], "values": {"sites": {"La": {"Vzz_1e21_V_per_m2": 14.3, "asymmetry": 0.0, "isotope": "139La", "quadrupole_coupling_size_MHz": 71.2, "highest_NQR_line_MHz": 15.3}, "Br1": {"Vzz_1e21_V_per_m2": 2.01, "asymmetry": 0.0, "Vzz_axis": "along c", "isotope": "79Br", "quadrupole_coupling_size_MHz": 15.0, "highest_NQR_line_MHz": 7.51}, "Br2": {"Vzz_1e21_V_per_m2": 1.98, "asymmetry": 0.0, "Vzz_axis": "along c", "isotope": "79Br", "quadrupole_coupling_size_MHz": 14.8, "highest_NQR_line_MHz": 7.4}, "F": {"Vzz_1e21_V_per_m2": -4.98, "asymmetry": 0.0}}}, "structure": {"cell": {"a": 4.203, "c": 21.001}, "sites": [["La", "3a", 0, 0, 0], ["Br", "3a", 0, 0, 0.2398], ["Br", "3a", 0, 0, 0.4268], ["F", "3a", 0, 0, 0.6666]], "relaxed_in": "r²SCAN+rVV10", "starting_structure": "a calculated one from the Alexandria database"}, "ground_state": {"method": "r²SCAN+rVV10", "program": "dft", "energy_above_hull_meV_per_atom": 3, "magnetic_order": "none"}, "notes_on_the_results": {"notes": ["By Löwdin's projections, Br1's p orbital along the axis of Vzz holds 1.78 electrons, and the two across it 1.80 each on average; Br2's p orbital along the axis of Vzz holds 1.78 electrons, and the two across it 1.80 each on average. These counts move charge from anions to cations, so they compare only between sites with like neighbours, and to about 0.03 electron. In our tests an imbalance of under 0.2 electron followed the gradient poorly.", "The remaining notes are on the crystal's structure and ground state.", "The crystal's relaxation began in space group Cm with 4 atoms in the primitive cell, and ended within 0.03 Å of the higher symmetry of space group R3m."]}, "run_times": {"this_property": ["r²SCAN+rVV10 single point with electric field gradients (4 atoms, 375 k-points): 19 s on 4 vCPUs (Intel Xeon).", "r²SCAN+rVV10 single point (4 atoms, 375 k-points): 22 s on 4 vCPUs (Intel Xeon).", "Together these used 2.7 vCPU-minutes."]}}